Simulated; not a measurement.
{"formula": "RbAgPuCl6", "space_group": "P-31c", "property": "electric field gradients and quadrupole couplings", "method": {"name": "r²SCAN+U (U = 1 eV on Pu)", "program": "dft", "known_error": "In our tests on 74 crystals, none a known magnet or with a U, 83 quadrupole couplings lay typically 10% from the measured ones, but small ones can be far off, and in four salts with nearly degenerate d orbitals Fe's Mössbauer splittings were mostly 1.6 to 3 times too large."}, "notes": ["The gradients are for atoms at rest. Vzz is the tensor's principal value of largest size. A coupling is the size of eQVzz/h, for the isotope's tabulated quadrupole moment Q (Stone, IAEA, INDC(NDS)-0833, 2021).", "Spin–orbit coupling is left out, which can move the gradients at and beside Pu. In our tests it moved some heavy elements' by next to nothing, and Bi's in Bi₂Se₃ by over half.", "The remaining notes are on the crystal's structure and ground state.", "r²SCAN+U can choose the wrong magnetic order, or give one to a crystal that really has none."], "caution": "The crystal's structure or ground state is in some doubt; see the notes after the results.", "structure": {"cell": {"a": 6.905, "c": 14.735}, "sites": [["Rb", "2b", 0, 0, 0], ["Ag", "2c", "1/3", "2/3", 0.25], ["Pu", "2d", "2/3", "1/3", 0.25], ["Cl", "12i", 0.0153, 0.367, 0.6472]], "relaxed_in": "r²SCAN+U (U = 1 eV on Pu)", "starting_structure": "a calculated one from the Alexandria database"}, "values": {"sites": {"Rb": {"Vzz_1e21_V_per_m2": -2.14, "asymmetry": 0.2, "isotope": "87Rb", "quadrupole_coupling_size_MHz": 6.9, "highest_NQR_line_MHz": 3.47}, "Ag": {"Vzz_1e21_V_per_m2": 1.21, "asymmetry": 0.35}, "Pu": {"Vzz_1e21_V_per_m2": null}, "Cl": {"Vzz_1e21_V_per_m2": -5.33, "asymmetry": 0.75, "isotope": "35Cl", "quadrupole_coupling_size_MHz": 10.5, "highest_NQR_line_MHz": 5.74}}}, "ground_state": {"method": "r²SCAN+U", "program": "dft", "energy_above_hull_meV_per_atom": 14, "magnetic_order": "ferromagnetic", "kind_of_order_is_decided_in_this_method": false}, "notes_on_the_results": {"notes": ["In 10²¹ V/m², Vzz comes out as −21.4 (asymmetry 0.32) at Pu. That isn't given as a value, since the f shell may be partly filled, and this calculation can't be relied on for which of its orbitals are filled.", "By Löwdin's projections, Cl's p orbital along the axis of Vzz holds 1.87 electrons, and the two across it 1.79 each on average. These counts move charge from anions to cations, so they compare only between sites with like neighbours, and to about 0.03 electron. In our tests an imbalance of under 0.2 electron followed the gradient poorly.", "The gradients are those of the magnetic state, whose order, uneven filling of the orbitals or slight distortion can give a site a gradient or an asymmetry that the structure's symmetry forbids. Where it makes a site's atoms differ, the largest is given. Vzz runs from −5.33 to −5.01 at Cl. An NQR line leaves out the hyperfine field of that order, which would split it.", "The remaining notes are on the crystal's structure and ground state.", "The ground state's moments on plutonium are the spins alone, without the orbital moments that spin–orbit coupling brings. The real moments on plutonium, and their order, may be quite different, or they may vanish.", "The magnetic order is undecided, since the lowest states are too close to rank with confidence.", "An order of the f orbitals strains the crystal by up to 1.4% and shifts atoms by up to 0.05 Å, which is averaged out in the structure that is given.", "The electrons with a U may settle in several states, and this is the lowest that a search found in this cell. An order of f orbitals can distort a crystal far more here than it really does."]}, "run_times": {"this_property": ["r²SCAN+U single point with electric field gradients (18 atoms, 75 k-points, spin-polarised): 73 s on 16 vCPUs (Intel Xeon).", "r²SCAN+U single point (18 atoms, 75 k-points, spin-polarised): 49 s on 16 vCPUs (AMD EPYC).", "Together these used 33 vCPU-minutes."]}}